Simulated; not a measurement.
{"formula": "YSc5N6", "space_group": "C2/m", "property": "orbital make-up of the electronic states", "method": {"name": "r²SCAN, with Löwdin's projections of the states", "program": "our DFT code", "known_error": "In our tests on 61 crystals, our DFT code and VASP agreed within 0.05 eV on a centre and 1 point on a share nine times in ten, but another choice of orbitals often changes a share by 10 to 60% of itself, and typically moves a centre by 0.1 eV, or by 0.3 for an early metal's d and 0.7 for a metal's p."}, "notes": ["Our DFT code projects the states on free atoms' orbitals, made orthogonal by Löwdin's method, and our own script averages over energy, so counts and shares are approximate.", "A shell's centre is the mean energy of the middle 80% of its filled states, over all its element's atoms, and its marks are the means around their 10% and 90% points. Its count includes its share of the bonds, so a formally empty shell has one too.", "What a shell has below the lowest energy that is counted, as in the 2s bands of N, O and F, is left out, so its count can be short.", "Energies are from the valence-band top, and states are counted down to −12 eV. A shell may have gaps between its marks, so its centre is a mean and needn't be a level. Weight in a distant band can pull a mark far out, and the centre too.", "The shares of the highest filled and the lowest empty state are means over any states that are degenerate with them. Those within 0.3 eV can differ, since a flatter band nearby can outweigh that state.", "The rest of the states lies in shells that aren't named, such as most elements' outer s, or in no orbital, as between the atoms. Most metals' empty p shells aren't projected on, so their neighbours' counts and shares take in part of that weight.", "The d shells of Y and Sc are wide enough to take in part of the neighbours' states, so their weight in the filled states can be too high."], "caution": "The crystal's structure or ground state is in some doubt; see the notes after the results.", "values": {"filled_shells": {"Y 4d": {"electrons_per_atom": 1.5, "centre_eV": -2.66, "lower_mark_eV": -4.1, "upper_mark_eV": -1.4}, "Sc 3d": {"electrons_per_atom": 1.4, "centre_eV": -2.42, "lower_mark_eV": -3.8, "upper_mark_eV": -1.4}, "N 2p": {"electrons_per_atom": 4.3, "centre_eV": -2.36, "lower_mark_eV": -3.7, "upper_mark_eV": -1.2}}, "shares_within_0.3_eV_of_the_valence_band_top_percent": {"N 2p": 92, "Sc 3d": 5, "Y 4d": 1, "the rest": 2}, "shares_within_0.3_eV_of_the_conduction_band_bottom_percent": {"Sc 3d": 76, "Y 4d": 17, "N 2p": 7, "the rest": 1}, "shares_of_the_highest_filled_state_percent": {"N 2p": 98, "the rest": 2}, "shares_of_the_lowest_empty_state_percent": {"Sc 3d": 81, "Y 4d": 18, "the rest": 1}}, "structure": {"cell": {"a": 5.6, "b": 9.701, "c": 5.595, "beta": 109.47}, "sites": [["Y", "2a", 0, 0, 0], ["Sc", "2d", 0, 0.5, 0.5], ["Sc", "4g", 0, 0.3337, 0], ["Sc", "4h", 0, 0.1689, 0.5], ["N", "4i", 0.2582, 0, 0.7446], ["N", "8j", 0.2435, 0.3284, 0.7453]], "relaxed_in": "r²SCAN", "starting_structure": "a calculated one from the Alexandria database"}, "ground_state": {"method": "r²SCAN", "program": "our DFT code", "energy_above_hull_meV_per_atom": 39, "magnetic_order": "none"}, "notes_on_the_results": {"notes": ["The remaining notes are on the crystal's structure and ground state.", "In r²SCAN, a gap as narrow as this crystal's is often half the real one, or less."]}, "run_times": {"this_property": ["Our DFT code, r²SCAN single point with density of states (12 atoms, 294 k-points, 1,584-point k-mesh for the density of states): 24 s on 16 vCPUs (AMD EPYC)."]}}